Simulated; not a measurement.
{"formula": "Rb2Ca(SeO3)2", "space_group": "R-3m", "property": "effective masses", "method": {"name": "r²SCAN without spin–orbit coupling or phonons, as the bare bands' conductivity masses, averaged over each edge's carriers at 300 K", "program": "The DFT code and BoltzTraP2 26.3.1", "known_error": "We have no test on bands as narrow as its holes', whose masses depend strongly on the functional, and whose real carriers often hop as small polarons, while in our tests the electrons' masses of 12 semiconductors were 8% off HSE06's."}, "notes": ["A carrier's mass is the harmonic mean over directions.", "The distance to the next band is the least at one k-point, among the states within 0.1 eV of the edge.", "Coordinates of k are in the reciprocal axes of the conventional cell.", "The remaining notes are on the crystal's structure and ground state.", "The gap in r²SCAN is typically 20 to 30% too narrow, by our tests."], "values": {"electron_mass_mₑ": 2.3, "electron_masses_by_direction_mₑ": {"in the ab plane": 1.6, "along c": 10}, "electron_density_of_states_mass_mₑ": 7.7, "effective_density_of_conduction_states_at_300_K_per_cm3": 5.4e+20, "conduction_bottom_at": "near k = (0.3, 0.3, 0)", "distance_to_the_next_conduction_band_eV": 0.26, "hole_mass_mₑ": 5.2, "hole_masses_by_direction_mₑ": {"in the ab plane": 8.8, "along c": 2.9}, "hole_density_of_states_mass_mₑ": 14, "effective_density_of_valence_states_at_300_K_per_cm3": 1.3e+21, "valence_top_at": "zone-boundary point k = (0, 0.5, 1)", "distance_to_the_next_valence_band_eV": 0.16}, "structure": {"cell": {"a": 5.831, "c": 19.765}, "sites": [["Rb", "6c", 0, 0, 0.1972], ["Ca", "3a", 0, 0, 0], ["Se", "6c", 0, 0, 0.3746], ["O", "18h", 0.1532, 0.8468, 0.59]], "relaxed_in": "r²SCAN", "starting_structure": "a calculated one, made by putting other elements into a structure from the Materials Project or the Crystallography Open Database and relaxing it with the learned potential PET-OMat"}, "ground_state": {"method": "r²SCAN", "program": "dft", "energy_above_hull_meV_per_atom": 0, "magnetic_order": "none"}, "run_times": {"this_property": ["r²SCAN single point with band energies, 3 runs (11 atoms, 4×4×4 k-mesh): from 5 s (bands at 19 k-points) to 9 s (bands at 32 k-points) on 4 vCPUs (Intel Xeon), summing to 20 s.", "r²SCAN single point with band energies, 4 runs (11 atoms, 4×4×4 k-mesh): from 5 s (bands at 257 k-points) to 15 s (bands at 320 k-points) on 16 vCPUs, summing to 48 s.", "BoltzTraP2, band interpolation and Boltzmann transport (11 atoms, 5 bands, 483 irreducible k-points): 24 s on 4 vCPUs (Intel Xeon).", "Together these used 16 vCPU-minutes."]}}